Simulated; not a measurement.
{"formula": "CaPt2Si2", "space_group": "P4/nmm", "property": "Bader charges", "method": {"name": "r²SCAN, with Bader's analysis of the density", "program": "our DFT code", "known_error": "In our tests on over 100 crystals, our DFT code's and VASP's mean charges of an element differed by 0.01 e in the median, and by about 0.3 e at most, in perchlorates, where our DFT code's match a calculation with all the electrons."}, "notes": ["Sites are numbered by element in the order of the structure's list, and are given only where an element's atoms differ by 0.05 e or more.", "A Bader charge is not an oxidation state: in a salt it's usually smaller, and in an alloy it also counts how the atoms share the space.", "Our own script averages the atoms' charges, and gives any maximum of the density on a bond between two like atoms of a non-metal or metalloid to those atoms.", "Electrons between the atoms, as in an electride, count as an atom's unless the density has a maximum there.", "The values leave out spin–orbit coupling."], "values": {"mean_charges_e": {"Ca": 1.43, "Pt": -1.66, "Si": 0.94}, "charges_of_unlike_sites_e": {"Pt1": -1.25, "Pt2": -2.07, "Si1": 0.99, "Si2": 0.9}, "mean_basin_volumes_Å3": {"Ca": 12.8, "Pt": 24.6, "Si": 12.4}}, "structure": {"origin_choice": 2, "cell": {"a": 4.181, "c": 9.94}, "sites": [["Ca", "2c", 0.25, 0.25, 0.2549], ["Pt", "2a", 0.75, 0.25, 0], ["Pt", "2c", 0.25, 0.25, 0.6264], ["Si", "2b", 0.75, 0.25, 0.5], ["Si", "2c", 0.25, 0.25, 0.8686]], "relaxed_in": "r²SCAN", "starting_structure": "a calculated one from the Open Quantum Materials Database"}, "ground_state": {"method": "r²SCAN", "program": "our DFT code", "energy_above_hull_meV_per_atom": 0, "magnetic_order": "none"}, "run_times": {"this_property": ["Our DFT code, r²SCAN single point with Bader charges (10 atoms, 486 k-points): 35 s on 4 vCPUs (AMD EPYC)."]}}